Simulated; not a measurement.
{"formula": "InS", "space_group": "I4/mmm", "property": "relaxed structure and formation energy", "method": {"name": "r²SCAN", "program": "dft", "known_error": "On compounds other than oxides and halides in our tests, it missed measured formation enthalpies by 0.06 eV per atom and volumes by 1.6% on average. Its competing phases and elements may have used any of our builds. Put on one zero, their energies agreed within 0.13 meV per atom in nine of ten, but about one magnetic run in fifty ended in another state."}, "notes": ["The hull is built from a list of measured and predicted phases of these elements, in the same method. Most of those were relaxed by a learned potential and then loosely by DFT, which in a few left the potential's cell as it was.", "The formation energy is relative to tetragonal In and orthorhombic S₈."], "caution": "Some of these results are doubtful; see the notes after them.", "structure": {"cell": {"a": 3.981, "c": 11.272}, "sites": [["In", "4e", 0, 0, 0.124], ["S", "4e", 0, 0, 0.3481]], "relaxed_in": "r²SCAN", "before_relaxation": {"source": "a calculated one from the Materials Cloud three-dimensional crystals database, as copied in the data set Massive Atomic Diversity", "space_group": "I4/mmm", "cell": {"a": 3.951, "c": 11.145}, "sites": [["In", "4e", 0, 0, 0.1244], ["S", "4e", 0, 0, 0.3507]]}}, "values": {"formation_energy_eV_per_atom": -0.663, "energy_above_hull_meV_per_atom": 44, "cohesive_energy_eV_per_atom": 3.34, "band_gap_eV": 0.3, "gap_is_direct": false, "least_direct_gap_eV": 1.4, "density_g_per_cm3": 5.46, "volume_Å3_per_atom": 22.33, "magnetic_order": "none", "dimensions_of_bonding": 3, "is_polar": false, "nearest_neighbours_Å": {"In–S": 2.53}, "neighbours": {"In": "5 S (1 at 2.53 and 4 at 2.83 Å) and 1 In at 2.79 Å", "S": "5 In (1 at 2.53 and 4 at 2.83 Å)"}, "lowest_mixture_of_other_formulas": [{"formula": "In6S7", "space_group": "P2_1/m", "share_of_atoms": 0.65, "formation_energy_eV_per_atom": -0.707, "structure_is_from": "the Materials Project"}, {"formula": "In4S3", "space_group": "Pnnm", "share_of_atoms": 0.35, "formation_energy_eV_per_atom": -0.588, "structure_is_by_analogy": true}], "energy_above_that_mixture_meV_per_atom": 2}, "measured": ["Measured on InS (orthorhombic, Pnnm): band gap 2.11 eV (single crystal, 10 K, optical absorption).", "Measured on InS (Pnnm): density 5.18 g/cm³.", "Measured on InS (orthorhombic, Pnnm): density 5.2 g/cm³ (298 K).", "Measured on InS (Pnnm): formation enthalpy -33 kcal/mol (298 K).", "Measured on InS (Pnnm): formation enthalpy -140.6 kJ/mol (298 K).", "Measured on InS (orthorhombic, Pnnm): smallest direct gap 2.58 eV (single crystal, 10 K, optical absorption).", "Measured on InS (β, orthorhombic): smallest direct gap 2.58 eV.", "Measured on InS (Pnnm): volume 23.29 Å³/atom (diffraction)."], "notes_on_the_results": {"notes": ["A learned potential took the relaxation's first steps, and DFT finished it. Its relaxation looked for no distortion of lower symmetry, except any that an order of spins or orbitals brings. A separate calculation of its harmonic phonons, in the same method, gave an imaginary mode. That may mean that the crystal would distort at 0 K. These values are for the structure as given.", "With a gap as narrow as this crystal's, r²SCAN can put the wrong valley lowest, as it does in Ge.", "Through its 5 S, In shares edges with 8 In, and corners with 4 In (In–S–In 167°).", "The crystal lies 44 meV per atom above another structure of this formula, one built by analogy with a form of InSe, in space group P6_3/mmc. That structure has a formation energy of −0.707 eV per atom and 27.6 Å³ per atom, and is listed with 8 atoms in its primitive cell. On its own mesh of k-points, that structure's gap is 1.4 eV in r²SCAN.", "Another structure of this formula, a measured one (COD 1540925) in space group Pnnm, lies 39 meV per atom below the crystal.", "No moments survive from a start with parallel spins.", "The band gap is indirect, from a point near k = (0.37, 0, 0) to the zone-boundary point k = (0.5, 0.5, 0.5). The least direct gap lies at the zone-boundary point k = (0, 0, 1). Here k is in the reciprocal axes of the conventional cell.", "In r²SCAN, a gap as narrow as this crystal's is often half the real one, or less."]}, "run_times": {"relaxation_and_ground_state": ["r²SCAN single point, 2 runs (4 atoms): 2 s (400 k-points) and 4 s (100 k-points, spin-polarised) on 4 vCPUs (AMD EPYC).", "r²SCAN relaxation (4 atoms, 200 k-points, 5 steps): 4 s on 4 vCPUs (AMD EPYC).", "r²SCAN single point with band energies, 2 runs (4 atoms, 243 k-points): 2 s (bands at 35 k-points) and 4 s (bands at 128 k-points) on 4 vCPUs (AMD EPYC).", "Together these used 64 vCPU-seconds."]}}